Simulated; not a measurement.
{"formula": "InAlSeS2", "space_group": "Cmc2_1", "property": "Pockels effect", "method": {"name": "r²SCAN perturbation theory for χ⁽²⁾, the Raman tensors and the Born charges, and r²SCAN+rVV10 finite displacements for the vibrations at Γ, in a clamped cell at 0 K and at low optical frequency", "program": "The DFT code, with our own scripts for combining those by Veithen, Gonze and Ghosez's formula", "known_error": "In our tests on ten bulk crystals with gaps over 1.5 eV in r²SCAN, a main entry was typically 16% from the measured one and 0.6 to 1.3 times it, but three or four times off against films of AlN and GaN, and other entries were rougher."}, "notes": ["r is in Voigt's notation, with x, y and z along a, b and c. Symmetry gives the entries that aren't listed, and all change sign in the inverted crystal.", "Each largest value is over all polarisations of the light and directions of the field. The field's sense, which isn't given, is the one that makes r positive, and its parts' signs follow that.", "A field E changes the refractive index n by −n³rE/2.", "A direction in square brackets is a lattice vector's.", "The remaining notes are on the crystal's structure and ground state.", "The gap in r²SCAN+rVV10 is typically 20 to 30% too narrow, by our tests."], "values": {"largest_r_pm_per_V": 2.4, "largest_n3r_pm_per_V": 28.5, "largest_n3r_over_the_permittivity_along_the_field_pm_per_V": 2.35, "of_the_largest_r": {"light_polarised": "along b", "field": "along c", "electrons_part_pm_per_V": 0.51, "ions_part_pm_per_V": 1.89, "clamped_permittivity_along_the_field": 12.2, "vibrations_that_give_most": [{"frequency_cm-1": 128, "part_pm_per_V": 4.8, "kinetic_energy": "42% on In, 32% on S, 15% on Se and 11% on Al"}, {"frequency_cm-1": 79, "part_pm_per_V": -1.37, "kinetic_energy": "49% on Se, 20% on Al, 17% on S and 14% on In"}, {"frequency_cm-1": 255, "part_pm_per_V": 1.23, "kinetic_energy": "57% on S, 19% on Se and 17% on Al"}]}, "of_the_largest_n3r_over_the_permittivity": {"light_polarised": "along [011]", "field": "at θ = 24° from z and φ = 90° from x", "refractive_index": 2.299, "r_pm_per_V": 2.21, "electrons_part_pm_per_V": 0.61, "ions_part_pm_per_V": 1.6, "clamped_permittivity_along_the_field": 11.4, "vibrations_that_give_most": [{"frequency_cm-1": 128, "part_pm_per_V": 4.09, "kinetic_energy": "42% on In, 32% on S, 15% on Se and 11% on Al"}, {"frequency_cm-1": 79, "part_pm_per_V": -1.15, "kinetic_energy": "49% on Se, 20% on Al, 17% on S and 14% on In"}]}, "r_pm_per_V": {"r23": -2.4, "r33": -1.38, "r13": -1.27, "r42": -0.39, "r51": -0.01}, "electrons_parts_pm_per_V": {"r23": -0.51, "r33": -1.01, "r13": -0.94, "r42": -0.43, "r51": -0.94}, "ions_parts_pm_per_V": {"r23": -1.89, "r33": -0.37, "r13": -0.32, "r42": 0.04, "r51": 0.92}, "refractive_indices_for_light_polarised": {"along a": 2.488, "along b": 2.282, "along c": 2.496}}, "structure": {"cell": {"a": 3.845, "b": 19.583, "c": 6.201}, "sites": [["In", "4a", 0, 0.1683, 0], ["Al", "4a", 0, 0.3818, 0.0573], ["Se", "4a", 0, 0.0615, 0.7065], ["S", "4a", 0, 0.2799, 0.2392], ["S", "4a", 0, 0.3895, 0.7003]], "relaxed_in": "r²SCAN+rVV10", "starting_structure": "a calculated one, made by putting other elements into a structure from the Materials Project or the Crystallography Open Database and relaxing it with the learned potential PET-OMat"}, "ground_state": {"method": "r²SCAN+rVV10", "program": "dft", "energy_above_hull_meV_per_atom": 29, "magnetic_order": "none"}, "notes_on_the_results": {"notes": ["The electrons' response keeps r²SCAN's own gap, which is about 2.1 eV on its k-mesh, though a mesh can miss the band edges. The cell is clamped, as above its acoustic resonances, so the part that a piezoelectric strain adds is left out.", "The product n³r is largest for about the same light and field as r."]}, "run_times": {"this_property": ["r²SCAN DFPT Raman tensors and χ⁽²⁾ with their ground state (10 atoms, 48 k-points, 162-point k-mesh for the density and further k-points of its own for the field's response): 1.9 min on 16 vCPUs (AMD EPYC).", "r²SCAN+rVV10 finite-difference Γ-point phonons with their ground state (10 atoms, 60 k-points): 47 s on 16 vCPUs (AMD EPYC).", "r²SCAN DFPT permittivity and Born charges with their ground state (10 atoms, 60 k-points, further k-points of its own for the field's response): 23 s on 16 vCPUs (AMD EPYC).", "Together these used 49 vCPU-minutes."]}}